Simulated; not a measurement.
{"step": "Al(C2H5)3Cl* → Al(C2H5)2Cl* + C2H5*", "face": "IrAl(110)", "about": "Part of a network of reactions for the thermal atomic layer deposition of IrAl on itself. The slab was cut from the crystal at rev-vdW-DF2's lattice (a = 3.006 Å), and is 6.5 Å thick, with its lowest 50% of atoms held and Al and Ir outermost. In rev-vdW-DF2 it had the lowest surface energy, by only 1 to 3%, of 8 endings of 5 low-index faces that aren't polar, each in its smallest cell, at chemical potentials midway between those of the film's equilibria with its two neighbouring solids. In rev-vdW-DF2's tests of this slab with Cl, CO and an adatom, a finer k-mesh than the energies' moved an energy of adsorption by up to 0.04 eV (2.2%), a wider cell (where the site was the same) by 0.02 eV (1.0%), and more held layers by 0.08 eV (4.1%), where the percentages are of those energies' mean size.", "method": "Plane-wave PAW DFT in our DFT code. rev-vdW-DF2 made the structures and vibrations, from starts that learned potentials proposed, and r²SCAN+rVV10, optB88-vdW and RPBE are single points on those structures. optB88-vdW is close kin to rev-vdW-DF2, so their agreement shows little, and RPBE has no dispersion, so it binds large fragments too weakly. A star marks what is adsorbed. Each fragment is alone in its cell on a clean face, where a film that grows is crowded and rough. Energies are electronic, with no zero-point energy unless they say so. The slab is Al32Ir32, with its lowest 32 atoms held, in a cell of 1.02 nm² by 25 Å, with a dipole correction. Its k-mesh is 2×2 shifted for structures and 3×3 for energies, which are extrapolated from a Gaussian smearing of 0.2 eV. Each energy had a search for lower electronic states. rev-vdW-DF2's also tested for a magnet, and the other methods have spin only where it found one. Wavenumbers are with the slab held still, so by the reduced mass the stretch of a bond to one of its atoms is too low, by up to about half where that atom is much the lighter. Reactants and products are each at their lowest found, and apart, from runs that aren't among those timed here. Atoms count as bonded within 1.22 times the sum of their covalent radii plus 0.1 Å, and hollows of different stacking aren't told apart.", "search": "The learned potential PET-MAD began 18 scans and 40 guesses with the bonds half made, and refined the lowest, which it also tried at 24 other places. Another learned potential climbed from 32 copies of the lowest tops. A second search began from a low pose of Al(C2H5)3Cl* that DFT had relaxed, and DFT also tried pulling that apart. DFT tried 2 of the lowest paths, and a lower one may exist. Moves between sites and conformers are taken to be faster than the step. One calculator jumped between all these structures, which is the likely cause of any warning on its trajectory's energy.", "known_errors": ["Against 15 barriers of small molecules on Ru, Rh, Ir and NiAl, derived from measurements (three are those of functionals that match molecular beams, one of them RPBE), the mean absolute error was 0.41 eV (46% of the mean size) in rev-vdW-DF2, 0.50 (55%) in r²SCAN+rVV10, 0.35 (39%) in optB88-vdW and 0.16 (18%) in RPBE. On average rev-vdW-DF2 put the 7 from the gas 0.56 eV (77%) too low, the 5 splittings on the surface 0.29 eV (31%) too low and the 3 recombinations 0.28 eV (22%) too high. In rev-vdW-DF2, 29 differences between them of over 0.2 eV (0.87 on average) were 58% off, and 86% had the right sign. So rev-vdW-DF2 missed our pass mark (0.2 eV and 25%, with differences under 50% off and 85% right in sign). RPBE met it. Trends between faces are barely tested. No measured case had a halogen, a precursor or a large ligand, or was on Mo or a silicide.", "In all 26 whole reactions that were checked against tabulated enthalpies (of metal halides, carbonyls and RuO₄), all four methods put the way from the gaseous precursor to the film too far uphill, by a mean 1.6 to 1.9 eV a molecule (47% to 57% of the mean size). Their spread doesn't show this error, and how it's shared among the steps is unknown.", "A random 162 steps were searched again on PET-MAD alone, about three times as hard and from another seed. In rev-vdW-DF2 its top was over 0.1 eV lower (about 14% of a typical barrier) in 24, and that much higher in 11. Only 10 of the lower ones were converged saddles that lead to the products, and those were at most 0.5 eV lower.", "As a test of the program alone, VASP made r²SCAN+rVV10 single points on the same structures for 1099 steps of smaller fragments without spin. Its barriers differed from our DFT code's by a mean 0.004 eV (0.6% of their mean size), and by at most 0.03."], "outcome": "In DFT a rough band between a minimum of the reactants and one of the products showed no saddle above both, so the top is the highest minimum on it.", "top_above_the_reactants_eV": {"r²SCAN+rVV10": 0.48, "optB88-vdW": 0.33, "RPBE": 0.22}, "reaction_energy_eV": {"rev-vdW-DF2": -0.89, "r²SCAN+rVV10": -0.82, "optB88-vdW": -0.93, "RPBE": -1.21, "range": "0.39 eV, 41% of their mean size (0.11 eV without RPBE)", "signs": "agree"}, "rates": {"about": "By transition-state theory, at kT/h over the highest in free energy of the top and the two sides, with no tunnelling, diffusion or count of equivalent paths. Where two fragments meet, a constant is per site, and is to be multiplied by both coverages. The adsorbate's atoms vibrate harmonically on a rigid slab, with imaginary modes and those under 50 cm⁻¹ raised to that, which understates the entropy of what is loosely bound.", "°C": [200, 300, 400], "forward": {"rev-vdW-DF2_zero_point_change_to_the_top_eV": -0.03, "rev-vdW-DF2_prefactor_over_the_top_at_300_°C_per_s": "4.3e+13", "log10_rate_constant_per_s": {"rev-vdW-DF2": [9.6, 10.4, 11.0], "r²SCAN+rVV10": [8.7, 9.6, 10.3], "optB88-vdW": [10.4, 11.0, 11.5], "RPBE": [11.5, 11.9, 12.3], "range": [2.8, 2.3, 2.0], "range_without_RPBE": [1.7, 1.4, 1.2]}}, "backward": {"rev-vdW-DF2_zero_point_change_to_the_top_eV": -0.01, "rev-vdW-DF2_prefactor_over_the_top_at_300_°C_per_s": "2.8e+12", "log10_rate_constant_per_s": {"rev-vdW-DF2": [-1.2, 1.3, 3.0], "r²SCAN+rVV10": [-1.4, 1.1, 2.8], "optB88-vdW": [-0.8, 1.5, 3.2], "RPBE": [-2.7, 0.0, 1.9], "range": [1.9, 1.5, 1.3], "range_without_RPBE": [0.6, 0.4, 0.4]}}}, "in_rev-vdW-DF2": {"apart": {"Al(C2H5)3Cl*": "Al to 2 Al and 2 Ir; C to 1 Al and 1 Ir; H to 1 Al; C to 1 Ir; Cl to 1 Al", "Al(C2H5)2Cl*": "Al to 2 Al and 2 Ir; C to 1 Ir; Cl to 1 Al", "C2H5*": "C to 1 Ir"}, "along_the_path": {"before": {"eV_against_the_top_on_the_structures_mesh": 0.0, "parting_Al1–C16_Å": 2.65, "bonded": "Al to 2 Al and 1 Ir; C to 1 Al and 1 Ir; H to 1 Al; Cl to 1 Ir"}, "top": {"eV_against_the_top_on_the_structures_mesh": 0.0, "parting_Al1–C16_Å": 2.65, "bonded": "Al to 2 Al and 1 Ir; C to 1 Al and 1 Ir; H to 1 Al; Cl to 1 Ir"}, "after": {"eV_against_the_top_on_the_structures_mesh": -0.53, "parting_Al1–C16_Å": 3.54, "bonded": "Al to 2 Al and 1 Ir; C to 1 Ir; Cl to 1 Ir"}}, "at_the_top": {"bonds_to_the_slab_Å": {"Al1–Ir(s)": [2.78], "Al1–Al(s)": [2.98, 3.14], "C16–Ir(s)": [2.25], "C16–Al(s)": [2.54], "H18–Al(s)": [2.02], "Cl23–Ir(s)": [2.44]}, "own_bonds_Å": {"Al1–C2": 2.02, "C2–C5": 1.53, "Al1–C9": 1.99, "C9–C12": 1.54, "C16–C19": 1.53, "Al1–Cl23": 2.4}, "bader_charge_e": -0.3, "bader_charges_e": {"Al1": 2.13, "C2": -0.64, "C5": 0.02, "C9": -0.63, "C12": 0.03, "C16": -0.25, "C19": -0.01, "Cl23": -0.64}, "work_function_eV": {"clean": 5.22, "with_it": 4.89}, "d_band_centre_of_the_bonded_atoms_when_clean_eV": -1.69, "largest_move_of_a_slab_atom_Å": 0.33, "wavenumbers_cm-1": "45 50 57 73 92 96 120 127 135 150 160 199 223 230 238 251 256 271 284 300 316 396 497 556 602 625 674 888 910 930 941 943 961 977 990 995 1151 1163 1168 1207 1225 1245 1350 1354 1360 1382 1393 1413 1427 1429 1441 1445 1456 1463 2662 2796 2843 2863 2883 2886 2919 2922 2931 2939 2960 2968 2985 2999 3031", "structure_Å": "Al1 0.00 0.00 2.44; C2 1.23 1.48 3.08; H3 1.10 2.39 2.45; H4 0.78 1.74 4.06; C5 2.71 1.18 3.29; H6 3.26 2.05 3.70; H7 3.22 0.92 2.33; H8 2.87 0.33 3.96; C9 -1.04 -0.91 3.88; H10 -1.74 -1.67 3.47; H11 -1.66 -0.15 4.37; C12 -0.13 -1.56 4.94; H13 0.42 -2.43 4.54; H14 -0.71 -1.92 5.80; H15 0.63 -0.85 5.32; C16 -2.00 1.67 1.96; H17 -1.15 1.76 2.67; H18 -2.23 2.77 1.90; C19 -3.22 1.07 2.67; H20 -3.29 1.44 3.70; H21 -4.16 1.39 2.18; H22 -3.20 -0.03 2.69; Cl23 1.61 -1.75 2.17; Al(s) -0.53 -1.78 -0.09; Al(s) 1.32 0.78 -0.12; Ir(s) -1.24 0.72 0.06; Al(s) -2.19 3.18 -0.07; Ir(s) 2.16 -1.78 -0.20"}}, "notes": ["Another path has a saddle in rev-vdW-DF2, at +0.10 eV from this top."], "doubts": ["Some of these results are doubtful; see the notes after them."], "notes_on_the_results": {"doubts": ["Al(C2H5)3Cl* is 0.22 eV higher in rev-vdW-DF2 in the lowest pose found with no bond past the usual limit."]}, "run_times": ["a search for a fragment's poses with the learned potential PET-MAD (87 atoms): 713 s on 16 vCPUs (AMD EPYC).", "a search for a step's saddles with the learned potential PET-MAD, 2 runs (87 atoms): 966 to 1,273 s each on 16 vCPUs (AMD EPYC).", "rev-vdW-DF2 search for a saddle and its ends in our DFT code, with the learned potential PET-MAD choosing the steps, 4 runs (87 atoms): 112 to 4,571 s each on 16 vCPUs (AMD EPYC, Intel Xeon).", "rev-vdW-DF2 relaxation of a slab in our DFT code (64 atoms): 18 s on 16 vCPUs (AMD EPYC).", "rev-vdW-DF2 single point on a slab in our DFT code, with a search for lower electronic states, 3 runs (64 to 87 atoms): 13 to 716 s each on 16 vCPUs (AMD EPYC, Intel Xeon).", "r²SCAN+rVV10 single point on a slab in our DFT code, with a search for lower electronic states, 2 runs (64 to 87 atoms): 79 to 113 s each on 16 vCPUs (AMD EPYC).", "optB88-vdW single point on a slab in our DFT code, with a search for lower electronic states, 2 runs (64 to 87 atoms): 30 to 108 s each on 16 vCPUs (AMD EPYC, Intel Xeon).", "RPBE single point on a slab in our DFT code, with a search for lower electronic states, 2 runs (64 to 87 atoms): 19 to 31 s each on 16 vCPUs (AMD EPYC).", "searches for saddles and their ends with a learned potential, and not DFT (87 atoms): 34 s on one shared H100.", "rev-vdW-DF2 force constants of an adsorbate by finite differences in our DFT code, 4 runs (87 atoms): 429 to 1,055 s each on 16 vCPUs (AMD EPYC, Intel Xeon)."]}